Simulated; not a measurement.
{"property": "XPS core-level shifts at a defect", "host": "α-Al₂O₃", "formula": "Al2O3", "space_group": "R-3c", "defect": "Cl on a site of O next to Ga on a site of Al", "symbol": "Cl_O–Ga_Al(-1)", "charge": -1, "series": ["Core-level shifts of Cl in α-Al₂O₃", "Core-level shifts of Ga in α-Al₂O₃", "Core-level shifts of the host's atoms around a guest on a site of O next to Ga on a site of Al in α-Al₂O₃"], "method": "Every value is calculated by DFT, and not measured, in the plane-wave PAW program VASP 6.6.1. The cell has 190 sites, on a lattice from r²SCAN in our DFT code, with one mean-value k-point, a cutoff of 410 eV, a finer grid for the density than usual and the PAW files Al_GW, Cl_GW, Ga_d_GW and O. The start is the lowest state of this charge in an earlier search of many sites, shapes and spins, in r²SCAN and HSE06. Its relaxation is in the meta-GGA r²SCAN, as a closed shell. That state's bonds, charges and core levels are used to choose at most three atoms, within 5.5 Å of the defect. On that structure, r²SCAN, the screened hybrid HSE06 and the GGA PBEsol give each one's binding energy as the difference of two total energies (ΔSCF), without and with a whole core hole. Its electron leaves the cell, the valence electrons relax, and the atoms and the other core electrons are held. The hole has no spin, and there is no spin–orbit coupling. Such an energy holds a constant of the PAW file, so only its shift is given, from a reference in the same supercell. Our own code aligns each cell with the perfect one by its far atoms' core levels, and takes out the potential of a charged defect's images, as Kumagai and Oba's point charges (Phys. Rev. B 89, 195205) in the crystal's calculated static permittivity. Bader charges are from critic2, with the smooth valence density summed in the whole density's basins, so they can differ from all-electron ones. The warm-ups start from neutral atoms' density, which in a charged cell draws a harmless warning from VASP's mixer (BRMIX).", "definitions": "A positive shift is to a higher binding energy. It's that between two peaks of one sample, with one Fermi level, in the limit of few defects. A defect that moves the Fermi level also moves all the peaks together, which isn't counted. A charged defect's own potential is counted, with no screening by free carriers or by a nearby defect of the other sign. The initial-state part is from the Kohn–Sham core level in the ground state, and the screening part is the rest, which is negative where the electrons screen the hole better than at the reference. The final state is the one that an SCF with a closed shell reached, and there are no satellites, widths or intensities. Few atoms lie beside a dilute defect, so a shift doesn't show that its peak could be seen. A small v is a vacancy.", "lab_check": "This method missed its lab check, whose mark was a mean miss of 25%. On 36 shifts of a host's atom with one or two known bonds changed, r²SCAN's mean miss was 0.63 eV, or 56% of the measured shifts' mean size (59% in HSE06 and 52% in PBEsol). Of the 34 that were measured at 0.3 eV or more, it gave 33 the right sign and 1 almost no shift, but it gave the smaller shift of Si–H in silicon the wrong sign. All are lines of O, C, Si, Ge or As, so no metal's line was checked, and none was measured at a lone defect in a bulk crystal. They are of the same bond at a surface, at an interface or in a film, where its strain, screening and charge differ. Our shift was too large in 13 of the 14 where our defect was charged (mostly O–H), and too small in 15 of the 22 where it was neutral. On 6 shifts between two forms of a guest, mostly in heavily doped or implanted samples, r²SCAN's mean miss was 2.55 eV (89%), with every sign right. Most of that miss is from two shifts in SiO₂ between forms of opposite charge, which it made about 2.5 times too large.", "known_error": "In our tests in r²SCAN, a cell about twice as large moved 35 shifts at 16 charged defects by a mean 0.02 eV (1.5% of their mean size) and at most 0.08, and 12 shifts at 6 neutral ones by a mean 0.04 eV (6%) and at most 0.15, at a deep defect in silicon. A cutoff of 600 eV with harder PAW files for the light elements moved 20 shifts by a mean 0.01 eV (0.7%). Like atoms' core levels in the perfect cells differ by up to 0.04 eV, and mostly by under 0.01, so a shift of under 0.1 eV means little. Searching 61 defects again, with three times the random moves, found a lower state at 7 of their 183 stable charges (4%).", "notes": ["In our tests on a few gas molecules, the frozen core of this PAW file for Al put two Al 2p shifts a mean 0.15 eV (12%) off all-electron ΔSCF's in PySCF."], "lines": [{"line": "Cl 2p", "atom": "Cl1", "which": "the defect's own Cl", "neighbours_in_r²SCAN": "3 Al at 2.13 to 2.23 Å, 1 Ga at 2.55 Å and 4 O at 2.69 to 2.74 Å", "Bader_charge_in_r²SCAN_e": -0.9, "against": "the line of Cl_O(+1) in the same crystal", "shift_eV": {"r²SCAN": -1.62, "HSE06": -1.61, "PBEsol": -1.56}, "agreement_between_methods": "The three methods agree on the sign. They span 0.06 eV, or 4% of their mean size.", "parts_in_r²SCAN_eV": {"initial_state": -1.42, "screening": -0.2}, "alignment_and_images_included_in_r²SCAN_eV": -0.66, "reference_sites_in_r²SCAN": [{"neighbours": "4 Al at 2.13 to 2.26 Å and 8 O at 2.66 to 2.76 Å", "Bader_charge_e": -0.91}]}, {"line": "Ga 2p", "atom": "Ga2", "which": "the defect's own Ga", "neighbours_in_r²SCAN": "3 O at 2.04 to 2.16 Å and 1 Cl at 2.55 Å", "Bader_charge_in_r²SCAN_e": 0.81, "against": "the line of Ga_Al(0) in the same crystal", "shift_eV": {"r²SCAN": -2.43, "HSE06": -2.52, "PBEsol": -2.31}, "agreement_between_methods": "The three methods agree on the sign. They span 0.21 eV, or 9% of their mean size.", "parts_in_r²SCAN_eV": {"initial_state": -2.02, "screening": -0.41}, "alignment_and_images_included_in_r²SCAN_eV": -0.25, "reference_sites_in_r²SCAN": [{"neighbours": "6 O at 1.90 to 2.05 Å", "Bader_charge_e": 1.98}]}, {"line": "Al 2p", "atom": "Al6", "which": "the Al whose bonds the defect changes most, or one of several such, which is on or near a site of its own, 2.2 Å from the nearest part of the defect", "neighbours_in_r²SCAN": "5 O at 1.80 to 2.01 Å and 1 Cl at 2.16 Å", "Bader_charge_in_r²SCAN_e": 2.5, "against": "the line of Al in the perfect crystal", "shift_eV": {"r²SCAN": -0.63, "HSE06": -0.63, "PBEsol": -0.62}, "agreement_between_methods": "The three methods agree on the sign. They span 0.01 eV, or 2% of their mean size.", "parts_in_r²SCAN_eV": {"initial_state": -0.49, "screening": -0.14}, "alignment_and_images_included_in_r²SCAN_eV": -0.23, "reference_sites_in_r²SCAN": [{"neighbours": "6 O at 1.86 to 1.97 Å", "Bader_charge_e": 2.52}]}], "structure_in_r²SCAN": {"shape": "One Cl lies on a 4-fold site of O, with 3 Al at 2.13 to 2.23 Å, 1 Ga at 2.55 Å and 4 O at 2.69 to 2.74 Å. One Ga lies 0.76 Å from a 6-fold site of Al, with 3 O at 2.04 to 2.16 Å and 1 Cl at 2.55 Å. Those two atoms are 2.55 Å apart.", "largest_force_eV_per_Å": 0.03, "triplet_above_the_closed_shell_at_this_structure_and_k_point_eV": 2.32, "nearest_and_most_shifted_atoms": {"columns": "atom, x, y and z (Å from the defect's middle), Bader charge (e), and initial-state shift (eV; Al 2p, Cl 2p, Ga 2p and O 1s) from its own site in the perfect crystal, or for one of the defect's own atoms from its reference", "rows": ["Cl1 -0.423 -0.678 0.993 -0.90 -1.42", "Ga2 0.424 0.678 -0.993 +0.81 -2.02", "O3 1.496 2.417 -1.067 -1.64 -1.35", "O4 -1.682 0.768 -1.077 -1.64 -1.27", "Al5 -2.256 -0.742 2.081 +2.50 -0.17", "Al6 0.501 -2.397 0.076 +2.50 -0.49", "O7 1.284 -1.298 -1.152 -1.64 -1.45", "Al8 0.431 0.799 2.422 +2.51 -0.46", "O9 1.909 0.702 1.243 -1.65 -1.23", "O10 -0.418 2.000 1.241 -1.65 -1.19", "O11 -1.091 -2.185 -1.136 -1.68 -0.30", "O12 -1.310 0.526 3.294 -1.67 -0.35", "O13 2.037 0.538 -3.236 -1.69 -0.27", "O14 -0.391 2.153 -3.222 -1.69 -0.26", "O15 -1.349 -1.997 3.297 -1.68 -0.14", "O16 1.266 -0.705 3.271 -1.68 -0.33", "Al17 2.697 2.015 0.296 +2.52 -0.60", "O18 3.605 3.342 -1.056 -1.67 -0.82", "O19 -3.592 2.101 -1.063 -1.67 -0.81"]}, "references": {"Cl_O(+1)": "One Cl lies on a 4-fold site of O, with 4 Al at 2.13 to 2.26 Å and 8 O at 2.66 to 2.76 Å.", "Ga_Al(0)": "One Ga lies on a 6-fold site of Al, with 6 O at 1.90 to 2.05 Å."}, "primitive_cell_Å": ["-4.7596 0.0000 0.0000", "2.3798 -4.1219 0.0000", "-2.3798 1.3740 4.3321"], "supercell_matrix": [[-2, -3, -1], [0, 2, -1], [3, 0, -1]], "nearest_image_Å": 12.7}, "run_times": ["r²SCAN relaxation in VASP, with core levels and a triplet's single point, 3 runs (190 atoms): 518 to 701 s each on 16 vCPUs (AMD EPYC, Intel Xeon).", "r²SCAN relaxation of the perfect cell in VASP, with core levels (190 atoms): 185 s on 16 vCPUs (Intel Xeon).", "r²SCAN single point in VASP, and its Bader charges in critic2, 4 runs (190 atoms): 276 to 488 s each on 16 vCPUs (AMD EPYC).", "r²SCAN single points without a core hole and with each, in VASP, from a semilocal warm-up, 5 runs (190 atoms): 357 to 813 s each on 16 vCPUs (AMD EPYC, Intel Xeon).", "HSE06 single point without a core hole, in VASP, from a semilocal warm-up, 4 runs (190 atoms): 898 to 1,284 s each on 16 vCPUs (AMD EPYC).", "HSE06 single point with a core hole, in VASP, from a semilocal warm-up, 7 runs (190 atoms): 961 to 1,310 s each on 16 vCPUs (AMD EPYC, Intel Xeon).", "PBEsol single points without a core hole and with each, in VASP, from a semilocal warm-up, 5 runs (190 atoms): 172 to 413 s each on 16 vCPUs (AMD EPYC, Intel Xeon).", "PBEsol single point without a core hole, in VASP, from a semilocal warm-up (190 atoms): 137 s on 16 vCPUs (AMD EPYC)."]}